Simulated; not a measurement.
{"formula": "Y2TiInN", "space_group": "P4/mmm", "property": "Bader charges", "method": {"name": "r²SCAN, with Bader's analysis of the density", "program": "our DFT code", "known_error": "In our tests on over 100 crystals, our DFT code's and VASP's mean charges of an element differed by 0.01 e in the median, and by about 0.3 e at most, in perchlorates, where our DFT code's match a calculation with all the electrons."}, "notes": ["A Bader charge is not an oxidation state: in a salt it's usually smaller, and in an alloy it also counts how the atoms share the space.", "Our own script averages the atoms' charges, and gives any maximum of the density on a bond between two like atoms of a non-metal or metalloid to those atoms.", "Electrons between the atoms, as in an electride, count as an atom's unless the density has a maximum there.", "The remaining notes are on the crystal's structure and ground state.", "r²SCAN can give a metal moments that are too large, or that the real one lacks, and can choose the wrong order."], "values": {"mean_charges_e": {"Y": 1.56, "Ti": 0.9, "In": -1.97, "N": -2.04}, "mean_basin_volumes_Å3": {"Y": 16.2, "Ti": 15.9, "In": 36.8, "N": 15.0}}, "structure": {"cell": {"a": 4.916, "c": 4.148}, "sites": [["Y", "2e", 0, 0.5, 0.5], ["Ti", "1a", 0, 0, 0], ["In", "1c", 0.5, 0.5, 0], ["N", "1b", 0, 0, 0.5]], "relaxed_in": "r²SCAN", "starting_structure": "a calculated one from the Alexandria database"}, "ground_state": {"method": "r²SCAN", "program": "our DFT code", "energy_above_hull_meV_per_atom": 66, "magnetic_order": "ferromagnetic"}, "run_times": {"this_property": ["Our DFT code, r²SCAN single point with Bader charges (5 atoms, 800 k-points, spin-polarised): 42 s on 4 vCPUs (Intel Xeon)."]}}